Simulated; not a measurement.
{"formula": "WO3", "space_group": "P-1", "property": "point defect", "of": {"defect": "interstitial W"}, "method": {"name": "DD-RSH-CAM supercell at one k-point, with the atoms held where r²SCAN left them after a search in PBEsol, and corrected for its size", "program": "VASP 6.6.1, with our DFT code for the band gap and the permittivities, and pydefect 0.10.1 for the correction", "known_error": "This sort of defect wasn't checked systematically, but donors' levels deeper than 0.1 eV were 0.4 eV from measured ones on average, and anion vacancies' 0.2 eV."}, "notes": ["Charges from +6 to +2 were calculated, in a supercell of 64 atoms whose images lie 10.5 Å apart. There, at one mean-value k-point, away from Γ, VASP relaxed twelve defect structures with PBEsol, and then, with r²SCAN, the best at each charge that the defect held. A relaxation stops, often at its first step in the second functional, once it is predicted to gain under 4 meV more in the first or 8 meV in the second, and that gain is counted. One that runs out of steps may have up to 50 meV left. The size correction (after Kumagai and Oba) uses a static permittivity of 11 to 79 by axis.", "Only its likeliest places were calculated, so a lower one may have been missed. Only the nearest neighbours are listed, so longer bonds may be left out.", "The remaining notes are on the crystal's structure and ground state.", "The gap in r²SCAN is typically 20 to 30% too narrow, by our tests."], "caution": "Some of these results are doubtful; see the notes after them.", "values": {"host_band_gap_eV": 3.85, "stable_charges": null, "transition_levels": [{"charges": "+6/+5", "above_valence_band_eV": null, "below_conduction_band_eV": null}, {"charges": "+5/+4", "above_valence_band_eV": null, "below_conduction_band_eV": null}, {"charges": "+4/+3", "above_valence_band_eV": null, "below_conduction_band_eV": null}, {"charges": "+3/+2", "above_valence_band_eV": null, "below_conduction_band_eV": null}, {"charges": "+2/+1", "above_valence_band_eV": null, "below_conduction_band_eV": null}, {"charges": "+1/0", "above_valence_band_eV": null, "below_conduction_band_eV": null}]}, "structure": {"cell": {"a": 7.361, "b": 7.525, "c": 7.734, "alpha": 89.02, "beta": 89.31, "gamma": 89.33}, "sites": [["W", "2i", 0.2429, 0.022, 0.284], ["W", "2i", 0.2488, 0.5244, 0.2167], ["W", "2i", 0.2514, 0.5292, 0.7192], ["W", "2i", 0.257, 0.0267, 0.7815], ["O", "2i", -0.0001, 0.9667, 0.2828], ["O", "2i", 0.0019, 0.4663, 0.7805], ["O", "2i", 0.2178, 0.5351, 0.4947], ["O", "2i", 0.2154, 0.0342, 1.0052], ["O", "2i", 0.2169, 0.2586, 0.276], ["O", "2i", 0.214, 0.7588, 0.7693], ["O", "2i", 0.2855, 0.7589, 0.2246], ["O", "2i", 0.2835, 0.2585, 0.731], ["O", "2i", 0.2823, 0.488, 0.9947], ["O", "2i", 0.2843, 0.9871, 0.5054], ["O", "2i", 0.4979, 0.4655, 0.282], ["O", "2i", 0.4996, 0.0331, 0.2153]], "relaxed_in": "r²SCAN", "starting_structure": "a measured one from the Crystallography Open Database"}, "ground_state": {"method": "r²SCAN", "program": "our DFT code", "energy_above_hull_meV_per_atom": 0, "magnetic_order": "none"}, "notes_on_the_results": {"notes": ["VASP then ran DD-RSH-CAM on two of the defect's structures and on the perfect cell, with the atoms held. Those are the states that were stable in r²SCAN or might become so, and the hybrid hasn't tested any other charge. The valence-band top is the perfect cell's highest level, moved by r²SCAN's step from its k-point to the true top, and the gap of 3.8 eV is DD-RSH-CAM's by our DFT code. These values leave out spin–orbit coupling, which narrows the ground state's gap by 0.05 eV. DD-RSH-CAM's share of exact exchange falls from 100% at short range to 19% at long range, which is the inverse of the crystal's electronic permittivity, and is half way between at 0.4 Å. Where a band edge is made of d levels whose shell isn't full, DD-RSH-CAM's gap can be far too wide: by 1 to 3 eV in the monoxides from MnO to NiO (Liu et al., 2020, J. Phys.: Condens. Matter 32, 015502). In our tests it is 0.7 eV too wide in TiO₂, whose shell is empty, and in LiCoO₂, whose cobalt has no moment, it is 6.5 eV where HSE06 gives 4.2.", "As the Fermi level rises through the gap, the defect's charge seems to go from +6 to +5, then +4, then +3, then +2, then +1, then 0. (+6/+5) isn't settled: at a charge of +5, no state was found that holds its electron, but with a calculated band mass of 0.52 free-electron masses that would be bound too tightly for a hydrogen-like model. (+5/+4) isn't settled: at a charge of +5, no state was found that holds its electron, but with a calculated band mass of 0.52 free-electron masses that would be bound too tightly for a hydrogen-like model. (+4/+3) isn't settled: at a charge of +4, a further electron may well be held like the one before it, but this method can't show by how much. (+3/+2) isn't settled: at a charge of +3, a further electron may well be held like the one before it, but this method can't show by how much. (+2/+1) isn't settled: at a charge of +2, a further electron may well be held like the one before it, but this method can't show by how much. (+1/0) isn't settled: at a charge of +1, a further electron may well be held like the one before it, but this method can't show by how much. It isn't known whether the defect can turn negative.", "Counting from the valence-band top, the study from r²SCAN's energies, in HSE06's gap of 3.0 eV, has (+6/+5) not settled; (+5/+4) not settled; (+4/+3) not settled; (+3/+2) not settled; (+2/+1) not settled; (+1/0) not settled. Not all of that study's levels are settled.", "At a charge of +6, it has 6 O at 1.86 to 2.12 Å, and 4 O atoms have moved 0.6 to 0.8 Å towards it.", "At a charge of +5, DD-RSH-CAM leaves a force of 2.0 eV/Å, net of any in the perfect cell, on an atom of a localised state that misses being stable by 0.28 eV, so that state might gain up to some tenths of an eV by relaxing.", "Where W has a partly filled d or f shell, its levels are less sure, since its structures and spins are r²SCAN's, and a hybrid too can misplace such a shell. At a charge of +6 the correction for the cell's size is 1.8 eV. It takes the charge as a point, and hasn't been tested here at so high a charge, so what rests on that state is less sure than usual.", "These further numbers aren't settled. By DD-RSH-CAM's own states, at +6 and +5, (+6/+5) lies 0.03 eV inside the conduction band. The energy of so spread an electron depends on the cell. At its one k-point, the perfect crystal's lowest empty level lies 0.20 eV above the conduction-band bottom, and the electron gains up to 0.36 eV by exchange with itself."]}, "run_times": {"this_property": ["Our DFT code, r²SCAN DFPT permittivity and Born charges with their ground state (32 atoms, 36 k-points, further k-points of its own for the field's response): 7.0 min on 16 vCPUs (Intel Xeon).", "Our DFT code, RPA@r²SCAN dielectric matrix at one q-point with its ground state (32 atoms, 2 k-points, 1,787 empty bands, 150 eV screening cutoff): 60 s on 16 vCPUs (AMD EPYC).", "Our DFT code, DD-RSH-CAM single point (32 atoms, 3×3×3 k-mesh): 2.0 min on 32 vCPUs (AMD EPYC).", "Our DFT code, r²SCAN single point (32 atoms, 3×3×3 k-mesh): 17 s on 4 vCPUs (Intel Xeon 6975P-C).", "Our DFT code, HSE06 single point (32 atoms, 3×3×3 k-mesh): 2.1 min on 32 vCPUs (AMD EPYC).", "Our DFT code, r²SCAN single point with band energies (32 atoms, 48 k-points, bands at 4 k-points): 31 s on 16 vCPUs (Intel Xeon).", "Our DFT code, r²SCAN DFPT Γ-point phonons, permittivity and Born charges with their ground state (32 atoms, 36 k-points, further k-points of its own for the field's response): 4.0 min on 16 vCPUs (AMD EPYC).", "pydefect, finite-size charge corrections, 17 runs: 2 to 3 s each on 4 vCPUs (AMD EPYC), summing to 36 s.", "Its runs, timed or not, include those on the perfect crystal, and the semilocal search for the defect's structures."]}}